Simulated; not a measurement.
{"series": "the passivants of one N vacancy (at N68, a vacancy of N) in a stack of SiO₂ on the polar faces of GaN, by the passivant", "what_changes": "the passivant", "about": "These values are gathered from the members' own records, and the series may have further members that aren't given here. A pair of members is compared in the methods that have both. The methods disagree on it if two put it in opposite orders, each by more than any stated margin, and it's otherwise too close to tell if one is within that margin. Signs are counted likewise. A percentage is null where the mean size is within the margin. Agreement between methods doesn't show that they're right.", "quantities": [{"quantity": "the binding energy against the free atoms or radicals, in eV, with the Fermi level at mid-gap in GaN", "methods_and_checks": ["Plane-wave PAW DFT, with waves that fade out about a cutoff of 510 eV and end at 561, the one k-point (¼, ¼, ¼) and 0.01 eV of Gaussian smearing. The meta-GGA r²SCAN and the screened hybrid HSE06 each relaxed all the atoms, at a fixed lattice. The learned potential PET-MAD proposed the forms. Each defect is in its lowest held charge, and a group such as OH is whole unless a note says otherwise. A layer's band edges are calculated apart, in the same functional on a k-mesh, and lined up by the potential at its inner atoms. They are the bulk material's, and lack a thin layer's confinement, though a monolayer's are those of the lone sheet. A crystal's have r²SCAN's shift from spin–orbit coupling, which nothing else has, and a glass's lie in the tails of its bands. Against 10 measured activation energies of H₂'s reaction with dangling bonds and of the H's loss, with zero-point terms, HSE06 was 0.35 eV off on average (16% of their size). That missed our marks, but beat predicting no change between like cases. The others' mean misses were: HISS 0.36 eV (17%), r²SCAN 0.39 eV (18%). At the Si and Ge of a channel, its barriers counted from H₂ in the gas were on average 0.33 eV too low (21%), and its energies to free an H atom 0.48 eV too high (18%). Some of the measured barriers count from H₂ dissolved in the oxide, which could move that first error by 0.1 eV (6%) either way. Those are all in Si, SiGe, SiC or SiO₂, and no other material's, passivant's or step's energy was checked. r²SCAN's anharmonic X–H stretches were on average 2.6% from 12 measured ones, some of them on free surfaces. That failed our check, as it did no better between like cases than predicting no change. Against 10 measured levels of dangling bonds at Si and SiC under SiO₂, HSE06 was 0.58 eV off on average (28% of the gap). That failed our check, as it did no better between like cases than predicting no change. On Si its +1/0 levels were on average 0.31 eV too low (28%), and its 0/−1 levels 0.13 eV too high (12%). On SiC those of a C adatom over a second-layer C, which may not be the measured centre, were 2.01 eV too high (62%). On the hollow site, which was tried afterwards, its +1/0 level was 0.43 eV too low (13%), and its 0/−1 level 0.92 eV too high (28%). Against 46 measured levels of main-group defects in bulk crystals, placed in the middle of such stacks' channels, HSE06 gave a value for 43, and was 0.13 eV off on average (7% of the gap). That missed our marks, but beat predicting no change between like cases. Against 24 measured levels of transition metals placed likewise, HSE06 was 0.18 eV off on average (13% of the gap). That passed our check. Against 9 measured levels in insulators, which are less surely assigned, HSE06 gave a value for 7, and was 0.54 eV off on average (8% of the insulator's calculated gap), mostly too low. That missed our marks, but beat predicting no change between like cases. Against 36 measured valence offsets at insulators, HSE06 was 0.73 eV off on average (36% of their size), mostly too low. That missed our marks, but beat predicting no change between like cases. HSE06's isotropic hyperfine couplings were a median of 22% from 9 measured ones. That missed our marks, but beat predicting no change between like cases. For SiO₂ on the polar faces of GaN, the HSE06 barrier for holes from GaN into amorphous SiO₂, at its (0001) face, is 1.16 eV (53%) under the median of 4 laboratories' measurements, which span 1.4 eV. For SiO₂ on the polar faces of GaN, the HSE06 barrier for holes from GaN into amorphous SiO₂, at its (000-1) face, is 1.60 eV (60%) under the median of 2 laboratories' measurements, which span 1.1 eV. For SiO₂ on the polar faces of GaN, the HSE06 barrier for electrons from GaN into amorphous SiO₂, at its (0001) face, is 0.31 eV (11%) over one laboratory's measurement. For SiO₂ on the polar faces of GaN, the HSE06 barrier for electrons from GaN into amorphous SiO₂, at its (000-1) face, is 1.10 eV (52%) over one laboratory's measurement."], "members": [{"member": "2 H", "note": "At mid-gap HSE06 has the charge +1 when bare, and +1 with the passivant.", "HSE06": 4.16, "HISS": 4.35, "r²SCAN": 4.42}, {"member": "F", "note": "At mid-gap HSE06 has the charge +1 when bare, and +2 with the passivant.", "HSE06": 4.89, "HISS": 5.12, "r²SCAN": 5.04}, {"member": "H", "note": "At mid-gap HSE06 has the charge +1 when bare, and +2 with the passivant. In HSE06's charge +4 the passivant has left the vacancy's neighbours, and bonds only to N41. That charge's energies and levels are those of the open vacancy with the passivant beside it. In HSE06's charge +3 the passivant has left the vacancy's neighbours, and bonds only to N41. That charge's energies and levels are those of the open vacancy with the passivant beside it. In HSE06's charge +2 the passivant is beyond a covalent bond's length from every atom of the stack.", "HSE06": 1.98, "HISS": 2.07, "r²SCAN": 1.94}, {"member": "O", "note": "At mid-gap HSE06 has the charge +1 when bare, and +1 with the passivant.", "HSE06": 7.87, "HISS": 8.14, "r²SCAN": 8.21}], "agreement": {"margin": 0.05, "all methods": {"on_each_member's_sign": {"agree": 4, "disagree": 0}, "on_each_pair's_order": {"agree": 6, "disagree": 0}}, "HISS against HSE06": {"on_each_member's_sign": {"agree": 4, "disagree": 0}, "on_each_pair's_order": {"agree": 6, "disagree": 0}, "mean_difference": 0.195, "mean_absolute_difference_as_percent_of_the_mean_size": 4.1, "mean_absolute_difference_in_changes_between_members_as_percent_of_their_mean_size": 3.2}, "r²SCAN against HSE06": {"on_each_member's_sign": {"agree": 4, "disagree": 0}, "on_each_pair's_order": {"agree": 6, "disagree": 0}, "mean_difference": 0.178, "mean_absolute_difference_as_percent_of_the_mean_size": 4.2, "mean_absolute_difference_in_changes_between_members_as_percent_of_their_mean_size": 6.8}}}, {"quantity": "the energy that passivation takes up, in eV, with atoms exchanged with their elements and the Fermi level at mid-gap in GaN", "methods_and_checks": ["Plane-wave PAW DFT, with waves that fade out about a cutoff of 510 eV and end at 561, the one k-point (¼, ¼, ¼) and 0.01 eV of Gaussian smearing. The meta-GGA r²SCAN and the screened hybrid HSE06 each relaxed all the atoms, at a fixed lattice. The learned potential PET-MAD proposed the forms. Each defect is in its lowest held charge, and a group such as OH is whole unless a note says otherwise. A layer's band edges are calculated apart, in the same functional on a k-mesh, and lined up by the potential at its inner atoms. They are the bulk material's, and lack a thin layer's confinement, though a monolayer's are those of the lone sheet. A crystal's have r²SCAN's shift from spin–orbit coupling, which nothing else has, and a glass's lie in the tails of its bands. Against 10 measured activation energies of H₂'s reaction with dangling bonds and of the H's loss, with zero-point terms, HSE06 was 0.35 eV off on average (16% of their size). That missed our marks, but beat predicting no change between like cases. The others' mean misses were: HISS 0.36 eV (17%), r²SCAN 0.39 eV (18%). At the Si and Ge of a channel, its barriers counted from H₂ in the gas were on average 0.33 eV too low (21%), and its energies to free an H atom 0.48 eV too high (18%). Some of the measured barriers count from H₂ dissolved in the oxide, which could move that first error by 0.1 eV (6%) either way. Those are all in Si, SiGe, SiC or SiO₂, and no other material's, passivant's or step's energy was checked. r²SCAN's anharmonic X–H stretches were on average 2.6% from 12 measured ones, some of them on free surfaces. That failed our check, as it did no better between like cases than predicting no change. Against 10 measured levels of dangling bonds at Si and SiC under SiO₂, HSE06 was 0.58 eV off on average (28% of the gap). That failed our check, as it did no better between like cases than predicting no change. On Si its +1/0 levels were on average 0.31 eV too low (28%), and its 0/−1 levels 0.13 eV too high (12%). On SiC those of a C adatom over a second-layer C, which may not be the measured centre, were 2.01 eV too high (62%). On the hollow site, which was tried afterwards, its +1/0 level was 0.43 eV too low (13%), and its 0/−1 level 0.92 eV too high (28%). Against 46 measured levels of main-group defects in bulk crystals, placed in the middle of such stacks' channels, HSE06 gave a value for 43, and was 0.13 eV off on average (7% of the gap). That missed our marks, but beat predicting no change between like cases. Against 24 measured levels of transition metals placed likewise, HSE06 was 0.18 eV off on average (13% of the gap). That passed our check. Against 9 measured levels in insulators, which are less surely assigned, HSE06 gave a value for 7, and was 0.54 eV off on average (8% of the insulator's calculated gap), mostly too low. That missed our marks, but beat predicting no change between like cases. Against 36 measured valence offsets at insulators, HSE06 was 0.73 eV off on average (36% of their size), mostly too low. That missed our marks, but beat predicting no change between like cases. HSE06's isotropic hyperfine couplings were a median of 22% from 9 measured ones. That missed our marks, but beat predicting no change between like cases. For SiO₂ on the polar faces of GaN, the HSE06 barrier for holes from GaN into amorphous SiO₂, at its (0001) face, is 1.16 eV (53%) under the median of 4 laboratories' measurements, which span 1.4 eV. For SiO₂ on the polar faces of GaN, the HSE06 barrier for holes from GaN into amorphous SiO₂, at its (000-1) face, is 1.60 eV (60%) under the median of 2 laboratories' measurements, which span 1.1 eV. For SiO₂ on the polar faces of GaN, the HSE06 barrier for electrons from GaN into amorphous SiO₂, at its (0001) face, is 0.31 eV (11%) over one laboratory's measurement. For SiO₂ on the polar faces of GaN, the HSE06 barrier for electrons from GaN into amorphous SiO₂, at its (000-1) face, is 1.10 eV (52%) over one laboratory's measurement."], "members": [{"member": "2 H", "note": "At mid-gap HSE06 has the charge +1 when bare, and +1 with the passivant.", "HSE06": 0.37, "HISS": 0.18, "r²SCAN": 0.25}, {"member": "F", "note": "At mid-gap HSE06 has the charge +1 when bare, and +2 with the passivant.", "HSE06": -4.11, "HISS": -4.47, "r²SCAN": -4.18}, {"member": "H", "note": "At mid-gap HSE06 has the charge +1 when bare, and +2 with the passivant. In HSE06's charge +4 the passivant has left the vacancy's neighbours, and bonds only to N41. That charge's energies and levels are those of the open vacancy with the passivant beside it. In HSE06's charge +3 the passivant has left the vacancy's neighbours, and bonds only to N41. That charge's energies and levels are those of the open vacancy with the passivant beside it. In HSE06's charge +2 the passivant is beyond a covalent bond's length from every atom of the stack.", "HSE06": 0.28, "HISS": 0.2, "r²SCAN": 0.39}, {"member": "O", "note": "At mid-gap HSE06 has the charge +1 when bare, and +1 with the passivant.", "HSE06": -5.16, "HISS": -5.61, "r²SCAN": -5.38}], "agreement": {"margin": 0.05, "all methods": {"on_each_member's_sign": {"agree": 4, "disagree": 0}, "on_each_pair's_order": {"agree": 5, "disagree": 1}}, "HISS against HSE06": {"on_each_member's_sign": {"agree": 4, "disagree": 0}, "on_each_pair's_order": {"agree": 5, "disagree": 0, "too_close_to_tell": 1}, "mean_difference": -0.27, "mean_absolute_difference_as_percent_of_the_mean_size": 10.9, "mean_absolute_difference_in_changes_between_members_as_percent_of_their_mean_size": 6.1}, "r²SCAN against HSE06": {"on_each_member's_sign": {"agree": 4, "disagree": 0}, "on_each_pair's_order": {"agree": 5, "disagree": 1}, "mean_difference": -0.075, "mean_absolute_difference_as_percent_of_the_mean_size": 5.2, "mean_absolute_difference_in_changes_between_members_as_percent_of_their_mean_size": 5.0}}}, {"quantity": "the level +3/+2 with the passivant, in eV over the valence edge of GaN", "methods_and_checks": ["Plane-wave PAW DFT, with waves that fade out about a cutoff of 510 eV and end at 561, the one k-point (¼, ¼, ¼) and 0.01 eV of Gaussian smearing. The meta-GGA r²SCAN and the screened hybrid HSE06 each relaxed all the atoms, at a fixed lattice. The learned potential PET-MAD proposed the forms. Each defect is in its lowest held charge, and a group such as OH is whole unless a note says otherwise. A layer's band edges are calculated apart, in the same functional on a k-mesh, and lined up by the potential at its inner atoms. They are the bulk material's, and lack a thin layer's confinement, though a monolayer's are those of the lone sheet. A crystal's have r²SCAN's shift from spin–orbit coupling, which nothing else has, and a glass's lie in the tails of its bands. Against 10 measured activation energies of H₂'s reaction with dangling bonds and of the H's loss, with zero-point terms, HSE06 was 0.35 eV off on average (16% of their size). That missed our marks, but beat predicting no change between like cases. The others' mean misses were: HISS 0.36 eV (17%), r²SCAN 0.39 eV (18%). At the Si and Ge of a channel, its barriers counted from H₂ in the gas were on average 0.33 eV too low (21%), and its energies to free an H atom 0.48 eV too high (18%). Some of the measured barriers count from H₂ dissolved in the oxide, which could move that first error by 0.1 eV (6%) either way. Those are all in Si, SiGe, SiC or SiO₂, and no other material's, passivant's or step's energy was checked. r²SCAN's anharmonic X–H stretches were on average 2.6% from 12 measured ones, some of them on free surfaces. That failed our check, as it did no better between like cases than predicting no change. Against 10 measured levels of dangling bonds at Si and SiC under SiO₂, HSE06 was 0.58 eV off on average (28% of the gap). That failed our check, as it did no better between like cases than predicting no change. On Si its +1/0 levels were on average 0.31 eV too low (28%), and its 0/−1 levels 0.13 eV too high (12%). On SiC those of a C adatom over a second-layer C, which may not be the measured centre, were 2.01 eV too high (62%). On the hollow site, which was tried afterwards, its +1/0 level was 0.43 eV too low (13%), and its 0/−1 level 0.92 eV too high (28%). Against 46 measured levels of main-group defects in bulk crystals, placed in the middle of such stacks' channels, HSE06 gave a value for 43, and was 0.13 eV off on average (7% of the gap). That missed our marks, but beat predicting no change between like cases. Against 24 measured levels of transition metals placed likewise, HSE06 was 0.18 eV off on average (13% of the gap). That passed our check. Against 9 measured levels in insulators, which are less surely assigned, HSE06 gave a value for 7, and was 0.54 eV off on average (8% of the insulator's calculated gap), mostly too low. That missed our marks, but beat predicting no change between like cases. Against 36 measured valence offsets at insulators, HSE06 was 0.73 eV off on average (36% of their size), mostly too low. That missed our marks, but beat predicting no change between like cases. HSE06's isotropic hyperfine couplings were a median of 22% from 9 measured ones. That missed our marks, but beat predicting no change between like cases. For SiO₂ on the polar faces of GaN, the HSE06 barrier for holes from GaN into amorphous SiO₂, at its (0001) face, is 1.16 eV (53%) under the median of 4 laboratories' measurements, which span 1.4 eV. For SiO₂ on the polar faces of GaN, the HSE06 barrier for holes from GaN into amorphous SiO₂, at its (000-1) face, is 1.60 eV (60%) under the median of 2 laboratories' measurements, which span 1.1 eV. For SiO₂ on the polar faces of GaN, the HSE06 barrier for electrons from GaN into amorphous SiO₂, at its (0001) face, is 0.31 eV (11%) over one laboratory's measurement. For SiO₂ on the polar faces of GaN, the HSE06 barrier for electrons from GaN into amorphous SiO₂, at its (000-1) face, is 1.10 eV (52%) over one laboratory's measurement."], "members": [{"member": "2 H", "note": "In HSE06 these two charges are never the lowest together.", "HSE06": 1.98, "HISS": 2.43, "TASK": 1.56, "r²SCAN": 1.34}, {"member": "H", "note": "In HSE06 these two charges are never the lowest together. In HSE06's charge +4 the passivant has left the vacancy's neighbours, and bonds only to N41. That charge's energies and levels are those of the open vacancy with the passivant beside it. In HSE06's charge +3 the passivant has left the vacancy's neighbours, and bonds only to N41. That charge's energies and levels are those of the open vacancy with the passivant beside it. In HSE06's charge +2 the passivant is beyond a covalent bond's length from every atom of the stack.", "HSE06": -0.62, "HISS": -0.3, "TASK": -1.32, "r²SCAN": -1.29}], "agreement": {"margin": 0.05, "HISS against HSE06": {"on_each_member's_sign": {"agree": 2, "disagree": 0}, "on_each_pair's_order": {"agree": 1, "disagree": 0}, "mean_difference": 0.385, "mean_absolute_difference_as_percent_of_the_mean_size": 29.6, "mean_absolute_difference_in_changes_between_members_as_percent_of_their_mean_size": 5.0}, "TASK against HSE06": {"on_each_member's_sign": {"agree": 2, "disagree": 0}, "on_each_pair's_order": {"agree": 1, "disagree": 0}, "mean_difference": -0.56, "mean_absolute_difference_as_percent_of_the_mean_size": 43.1, "mean_absolute_difference_in_changes_between_members_as_percent_of_their_mean_size": 10.8}, "r²SCAN against HSE06": {"on_each_member's_sign": {"agree": 2, "disagree": 0}, "on_each_pair's_order": {"agree": 1, "disagree": 0}, "mean_difference": -0.655, "mean_absolute_difference_as_percent_of_the_mean_size": 50.4, "mean_absolute_difference_in_changes_between_members_as_percent_of_their_mean_size": 1.2}}}, {"quantity": "the level +2/+1 with the passivant, in eV over the valence edge of GaN", "methods_and_checks": ["Plane-wave PAW DFT, with waves that fade out about a cutoff of 510 eV and end at 561, the one k-point (¼, ¼, ¼) and 0.01 eV of Gaussian smearing. The meta-GGA r²SCAN and the screened hybrid HSE06 each relaxed all the atoms, at a fixed lattice. The learned potential PET-MAD proposed the forms. Each defect is in its lowest held charge, and a group such as OH is whole unless a note says otherwise. A layer's band edges are calculated apart, in the same functional on a k-mesh, and lined up by the potential at its inner atoms. They are the bulk material's, and lack a thin layer's confinement, though a monolayer's are those of the lone sheet. A crystal's have r²SCAN's shift from spin–orbit coupling, which nothing else has, and a glass's lie in the tails of its bands. Against 10 measured activation energies of H₂'s reaction with dangling bonds and of the H's loss, with zero-point terms, HSE06 was 0.35 eV off on average (16% of their size). That missed our marks, but beat predicting no change between like cases. The others' mean misses were: HISS 0.36 eV (17%), r²SCAN 0.39 eV (18%). At the Si and Ge of a channel, its barriers counted from H₂ in the gas were on average 0.33 eV too low (21%), and its energies to free an H atom 0.48 eV too high (18%). Some of the measured barriers count from H₂ dissolved in the oxide, which could move that first error by 0.1 eV (6%) either way. Those are all in Si, SiGe, SiC or SiO₂, and no other material's, passivant's or step's energy was checked. r²SCAN's anharmonic X–H stretches were on average 2.6% from 12 measured ones, some of them on free surfaces. That failed our check, as it did no better between like cases than predicting no change. Against 10 measured levels of dangling bonds at Si and SiC under SiO₂, HSE06 was 0.58 eV off on average (28% of the gap). That failed our check, as it did no better between like cases than predicting no change. On Si its +1/0 levels were on average 0.31 eV too low (28%), and its 0/−1 levels 0.13 eV too high (12%). On SiC those of a C adatom over a second-layer C, which may not be the measured centre, were 2.01 eV too high (62%). On the hollow site, which was tried afterwards, its +1/0 level was 0.43 eV too low (13%), and its 0/−1 level 0.92 eV too high (28%). Against 46 measured levels of main-group defects in bulk crystals, placed in the middle of such stacks' channels, HSE06 gave a value for 43, and was 0.13 eV off on average (7% of the gap). That missed our marks, but beat predicting no change between like cases. Against 24 measured levels of transition metals placed likewise, HSE06 was 0.18 eV off on average (13% of the gap). That passed our check. Against 9 measured levels in insulators, which are less surely assigned, HSE06 gave a value for 7, and was 0.54 eV off on average (8% of the insulator's calculated gap), mostly too low. That missed our marks, but beat predicting no change between like cases. Against 36 measured valence offsets at insulators, HSE06 was 0.73 eV off on average (36% of their size), mostly too low. That missed our marks, but beat predicting no change between like cases. HSE06's isotropic hyperfine couplings were a median of 22% from 9 measured ones. That missed our marks, but beat predicting no change between like cases. For SiO₂ on the polar faces of GaN, the HSE06 barrier for holes from GaN into amorphous SiO₂, at its (0001) face, is 1.16 eV (53%) under the median of 4 laboratories' measurements, which span 1.4 eV. For SiO₂ on the polar faces of GaN, the HSE06 barrier for holes from GaN into amorphous SiO₂, at its (000-1) face, is 1.60 eV (60%) under the median of 2 laboratories' measurements, which span 1.1 eV. For SiO₂ on the polar faces of GaN, the HSE06 barrier for electrons from GaN into amorphous SiO₂, at its (0001) face, is 0.31 eV (11%) over one laboratory's measurement. For SiO₂ on the polar faces of GaN, the HSE06 barrier for electrons from GaN into amorphous SiO₂, at its (000-1) face, is 1.10 eV (52%) over one laboratory's measurement."], "members": [{"member": "2 H", "note": "In HSE06 these two charges are never the lowest together.", "HSE06": 0.28, "HISS": 0.48, "TASK": -0.38, "r²SCAN": -0.31}, {"member": "F", "note": "In HSE06 these two charges are never the lowest together.", "HSE06": 2.82, "HISS": 3.32, "TASK": 2.63, "r²SCAN": 2.21}, {"member": "H", "note": "In HSE06 these two charges are never the lowest together. In HSE06's charge +4 the passivant has left the vacancy's neighbours, and bonds only to N41. That charge's energies and levels are those of the open vacancy with the passivant beside it. In HSE06's charge +3 the passivant has left the vacancy's neighbours, and bonds only to N41. That charge's energies and levels are those of the open vacancy with the passivant beside it. In HSE06's charge +2 the passivant is beyond a covalent bond's length from every atom of the stack.", "HSE06": 2.39, "HISS": 2.86, "TASK": 1.98, "r²SCAN": 1.73}], "agreement": {"margin": 0.05, "HISS against HSE06": {"on_each_member's_sign": {"agree": 3, "disagree": 0}, "on_each_pair's_order": {"agree": 3, "disagree": 0}, "mean_difference": 0.39, "mean_absolute_difference_as_percent_of_the_mean_size": 21.3, "mean_absolute_difference_in_changes_between_members_as_percent_of_their_mean_size": 11.8}, "TASK against HSE06": {"on_each_member's_sign": {"agree": 2, "disagree": 1}, "on_each_pair's_order": {"agree": 3, "disagree": 0}, "mean_difference": -0.42, "mean_absolute_difference_as_percent_of_the_mean_size": 23.0, "mean_absolute_difference_in_changes_between_members_as_percent_of_their_mean_size": 18.5}, "r²SCAN against HSE06": {"on_each_member's_sign": {"agree": 2, "disagree": 1}, "on_each_pair's_order": {"agree": 3, "disagree": 0}, "mean_difference": -0.62, "mean_absolute_difference_as_percent_of_the_mean_size": 33.9, "mean_absolute_difference_in_changes_between_members_as_percent_of_their_mean_size": 2.8}}}, {"quantity": "the level +1/0 with the passivant, in eV over the valence edge of GaN", "methods_and_checks": ["Plane-wave PAW DFT, with waves that fade out about a cutoff of 510 eV and end at 561, the one k-point (¼, ¼, ¼) and 0.01 eV of Gaussian smearing. The meta-GGA r²SCAN and the screened hybrid HSE06 each relaxed all the atoms, at a fixed lattice. The learned potential PET-MAD proposed the forms. Each defect is in its lowest held charge, and a group such as OH is whole unless a note says otherwise. A layer's band edges are calculated apart, in the same functional on a k-mesh, and lined up by the potential at its inner atoms. They are the bulk material's, and lack a thin layer's confinement, though a monolayer's are those of the lone sheet. A crystal's have r²SCAN's shift from spin–orbit coupling, which nothing else has, and a glass's lie in the tails of its bands. Against 10 measured activation energies of H₂'s reaction with dangling bonds and of the H's loss, with zero-point terms, HSE06 was 0.35 eV off on average (16% of their size). That missed our marks, but beat predicting no change between like cases. The others' mean misses were: HISS 0.36 eV (17%), r²SCAN 0.39 eV (18%). At the Si and Ge of a channel, its barriers counted from H₂ in the gas were on average 0.33 eV too low (21%), and its energies to free an H atom 0.48 eV too high (18%). Some of the measured barriers count from H₂ dissolved in the oxide, which could move that first error by 0.1 eV (6%) either way. Those are all in Si, SiGe, SiC or SiO₂, and no other material's, passivant's or step's energy was checked. r²SCAN's anharmonic X–H stretches were on average 2.6% from 12 measured ones, some of them on free surfaces. That failed our check, as it did no better between like cases than predicting no change. Against 10 measured levels of dangling bonds at Si and SiC under SiO₂, HSE06 was 0.58 eV off on average (28% of the gap). That failed our check, as it did no better between like cases than predicting no change. On Si its +1/0 levels were on average 0.31 eV too low (28%), and its 0/−1 levels 0.13 eV too high (12%). On SiC those of a C adatom over a second-layer C, which may not be the measured centre, were 2.01 eV too high (62%). On the hollow site, which was tried afterwards, its +1/0 level was 0.43 eV too low (13%), and its 0/−1 level 0.92 eV too high (28%). Against 46 measured levels of main-group defects in bulk crystals, placed in the middle of such stacks' channels, HSE06 gave a value for 43, and was 0.13 eV off on average (7% of the gap). That missed our marks, but beat predicting no change between like cases. Against 24 measured levels of transition metals placed likewise, HSE06 was 0.18 eV off on average (13% of the gap). That passed our check. Against 9 measured levels in insulators, which are less surely assigned, HSE06 gave a value for 7, and was 0.54 eV off on average (8% of the insulator's calculated gap), mostly too low. That missed our marks, but beat predicting no change between like cases. Against 36 measured valence offsets at insulators, HSE06 was 0.73 eV off on average (36% of their size), mostly too low. That missed our marks, but beat predicting no change between like cases. HSE06's isotropic hyperfine couplings were a median of 22% from 9 measured ones. That missed our marks, but beat predicting no change between like cases. For SiO₂ on the polar faces of GaN, the HSE06 barrier for holes from GaN into amorphous SiO₂, at its (0001) face, is 1.16 eV (53%) under the median of 4 laboratories' measurements, which span 1.4 eV. For SiO₂ on the polar faces of GaN, the HSE06 barrier for holes from GaN into amorphous SiO₂, at its (000-1) face, is 1.60 eV (60%) under the median of 2 laboratories' measurements, which span 1.1 eV. For SiO₂ on the polar faces of GaN, the HSE06 barrier for electrons from GaN into amorphous SiO₂, at its (0001) face, is 0.31 eV (11%) over one laboratory's measurement. For SiO₂ on the polar faces of GaN, the HSE06 barrier for electrons from GaN into amorphous SiO₂, at its (000-1) face, is 1.10 eV (52%) over one laboratory's measurement."], "members": [{"member": "2 H", "note": "In HSE06 these two charges are never the lowest together.", "HSE06": 3.31, "HISS": 3.86, "TASK": 2.96, "r²SCAN": 2.66}, {"member": "F", "note": "In HSE06 these two charges are never the lowest together.", "HSE06": 2.41, "HISS": 2.91, "TASK": 2.03, "r²SCAN": 1.84}, {"member": "H", "note": "In HSE06 these two charges are never the lowest together. In HSE06's charge +4 the passivant has left the vacancy's neighbours, and bonds only to N41. That charge's energies and levels are those of the open vacancy with the passivant beside it. In HSE06's charge +3 the passivant has left the vacancy's neighbours, and bonds only to N41. That charge's energies and levels are those of the open vacancy with the passivant beside it. In HSE06's charge +2 the passivant is beyond a covalent bond's length from every atom of the stack.", "HSE06": 1.94, "HISS": 2.34, "TASK": 1.51, "r²SCAN": 1.39}], "agreement": {"margin": 0.05, "HISS against HSE06": {"on_each_member's_sign": {"agree": 3, "disagree": 0}, "on_each_pair's_order": {"agree": 3, "disagree": 0}, "mean_difference": 0.483, "mean_absolute_difference_as_percent_of_the_mean_size": 18.9, "mean_absolute_difference_in_changes_between_members_as_percent_of_their_mean_size": 10.9}, "TASK against HSE06": {"on_each_member's_sign": {"agree": 3, "disagree": 0}, "on_each_pair's_order": {"agree": 3, "disagree": 0}, "mean_difference": -0.387, "mean_absolute_difference_as_percent_of_the_mean_size": 15.1, "mean_absolute_difference_in_changes_between_members_as_percent_of_their_mean_size": 5.8}, "r²SCAN against HSE06": {"on_each_member's_sign": {"agree": 3, "disagree": 0}, "on_each_pair's_order": {"agree": 3, "disagree": 0}, "mean_difference": -0.59, "mean_absolute_difference_as_percent_of_the_mean_size": 23.1, "mean_absolute_difference_in_changes_between_members_as_percent_of_their_mean_size": 7.3}}}, {"quantity": "the level +2/0 with the passivant, in eV over the valence edge of GaN", "methods_and_checks": ["Plane-wave PAW DFT, with waves that fade out about a cutoff of 510 eV and end at 561, the one k-point (¼, ¼, ¼) and 0.01 eV of Gaussian smearing. The meta-GGA r²SCAN and the screened hybrid HSE06 each relaxed all the atoms, at a fixed lattice. The learned potential PET-MAD proposed the forms. Each defect is in its lowest held charge, and a group such as OH is whole unless a note says otherwise. A layer's band edges are calculated apart, in the same functional on a k-mesh, and lined up by the potential at its inner atoms. They are the bulk material's, and lack a thin layer's confinement, though a monolayer's are those of the lone sheet. A crystal's have r²SCAN's shift from spin–orbit coupling, which nothing else has, and a glass's lie in the tails of its bands. Against 10 measured activation energies of H₂'s reaction with dangling bonds and of the H's loss, with zero-point terms, HSE06 was 0.35 eV off on average (16% of their size). That missed our marks, but beat predicting no change between like cases. The others' mean misses were: HISS 0.36 eV (17%), r²SCAN 0.39 eV (18%). At the Si and Ge of a channel, its barriers counted from H₂ in the gas were on average 0.33 eV too low (21%), and its energies to free an H atom 0.48 eV too high (18%). Some of the measured barriers count from H₂ dissolved in the oxide, which could move that first error by 0.1 eV (6%) either way. Those are all in Si, SiGe, SiC or SiO₂, and no other material's, passivant's or step's energy was checked. r²SCAN's anharmonic X–H stretches were on average 2.6% from 12 measured ones, some of them on free surfaces. That failed our check, as it did no better between like cases than predicting no change. Against 10 measured levels of dangling bonds at Si and SiC under SiO₂, HSE06 was 0.58 eV off on average (28% of the gap). That failed our check, as it did no better between like cases than predicting no change. On Si its +1/0 levels were on average 0.31 eV too low (28%), and its 0/−1 levels 0.13 eV too high (12%). On SiC those of a C adatom over a second-layer C, which may not be the measured centre, were 2.01 eV too high (62%). On the hollow site, which was tried afterwards, its +1/0 level was 0.43 eV too low (13%), and its 0/−1 level 0.92 eV too high (28%). Against 46 measured levels of main-group defects in bulk crystals, placed in the middle of such stacks' channels, HSE06 gave a value for 43, and was 0.13 eV off on average (7% of the gap). That missed our marks, but beat predicting no change between like cases. Against 24 measured levels of transition metals placed likewise, HSE06 was 0.18 eV off on average (13% of the gap). That passed our check. Against 9 measured levels in insulators, which are less surely assigned, HSE06 gave a value for 7, and was 0.54 eV off on average (8% of the insulator's calculated gap), mostly too low. That missed our marks, but beat predicting no change between like cases. Against 36 measured valence offsets at insulators, HSE06 was 0.73 eV off on average (36% of their size), mostly too low. That missed our marks, but beat predicting no change between like cases. HSE06's isotropic hyperfine couplings were a median of 22% from 9 measured ones. That missed our marks, but beat predicting no change between like cases. For SiO₂ on the polar faces of GaN, the HSE06 barrier for holes from GaN into amorphous SiO₂, at its (0001) face, is 1.16 eV (53%) under the median of 4 laboratories' measurements, which span 1.4 eV. For SiO₂ on the polar faces of GaN, the HSE06 barrier for holes from GaN into amorphous SiO₂, at its (000-1) face, is 1.60 eV (60%) under the median of 2 laboratories' measurements, which span 1.1 eV. For SiO₂ on the polar faces of GaN, the HSE06 barrier for electrons from GaN into amorphous SiO₂, at its (0001) face, is 0.31 eV (11%) over one laboratory's measurement. For SiO₂ on the polar faces of GaN, the HSE06 barrier for electrons from GaN into amorphous SiO₂, at its (000-1) face, is 1.10 eV (52%) over one laboratory's measurement."], "members": [{"member": "F", "HSE06": 2.62, "HISS": 3.11, "TASK": 2.33, "r²SCAN": 2.02}, {"member": "H", "note": "In HSE06's charge +4 the passivant has left the vacancy's neighbours, and bonds only to N41. That charge's energies and levels are those of the open vacancy with the passivant beside it. In HSE06's charge +3 the passivant has left the vacancy's neighbours, and bonds only to N41. That charge's energies and levels are those of the open vacancy with the passivant beside it. In HSE06's charge +2 the passivant is beyond a covalent bond's length from every atom of the stack.", "HSE06": 2.16, "HISS": 2.6, "TASK": 1.75, "r²SCAN": 1.56}], "agreement": {"margin": 0.05, "HISS against HSE06": {"on_each_member's_sign": {"agree": 2, "disagree": 0}, "on_each_pair's_order": {"agree": 1, "disagree": 0}, "mean_difference": 0.465, "mean_absolute_difference_as_percent_of_the_mean_size": 19.5, "mean_absolute_difference_in_changes_between_members_as_percent_of_their_mean_size": 10.9}, "TASK against HSE06": {"on_each_member's_sign": {"agree": 2, "disagree": 0}, "on_each_pair's_order": {"agree": 1, "disagree": 0}, "mean_difference": -0.35, "mean_absolute_difference_as_percent_of_the_mean_size": 14.6, "mean_absolute_difference_in_changes_between_members_as_percent_of_their_mean_size": 26.1}, "r²SCAN against HSE06": {"on_each_member's_sign": {"agree": 2, "disagree": 0}, "on_each_pair's_order": {"agree": 1, "disagree": 0}, "mean_difference": -0.6, "mean_absolute_difference_as_percent_of_the_mean_size": 25.1, "mean_absolute_difference_in_changes_between_members_as_percent_of_their_mean_size": 0.0}}}]}